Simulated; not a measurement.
{"material": "CuAuSn", "space_group": "I4/mmm (139)", "method": "Plane-wave PAW DFT in our DFT code, on a perfect, fully ordered crystal, which may really be disordered, or stable only at another pressure or temperature. The main method, r²SCAN, relaxed it at 0 K within its space group, and searched its primitive cell for a lower electronic or magnetic state. Its Fermi surface is in r²SCAN, PBEsol, LAK (the meta-GGA of Lebeda, Aschebrock and Kümmel), HSE06 and r²SCAN with spin–orbit coupling, all from that structure and any moments, with no further search. Spin–orbit coupling is left out unless it's named. The interpolated bands were cut into sheets at a row of energies, for a thermal mean at 295 K, and Chambers's formula was summed over the electrons' semiclassical orbits on them, without magnetic breakdown. Except in any section on phonons, the scattering isn't calculated. Every state is assumed to have either the same mean free path λ or the same relaxation time, whose size then cancels from the weak-field Hall coefficient. In r²SCAN, PBEsol, LAK, HSE06 and r²SCAN with spin–orbit coupling the sheets are the program's coarser ones, since the run with the usual ones failed. The Hall tensors for assumed scattering in r²SCAN, PBEsol, LAK, HSE06 and r²SCAN with spin–orbit coupling, at 295 K, and any bands' parts of them, come instead from further runs, in which our own code summed the weak-field limit of Chambers's formula over the sheets' triangles, with no orbits. Those sheets were cut at the usual accuracy, though in r²SCAN, PBEsol, LAK, HSE06 and r²SCAN with spin–orbit coupling without the program's optional refinement.", "definitions": "The Hall tensor R is that of E = (R B) × J, and is negative for electrons. Its mean is a third of its trace. The Hall density is 1/|eR|, from that mean, and counts the carriers only for a single round pocket. ρλ is the resistivity times an equal path, and its mean is that of the mean conductivity. The Hall mobility is the size of the mean R over the mean resistivity, so in an anisotropic metal it mixes directions. It's left out where the anisotropy is extreme, or puts it above the mobility for every choice of axes. The ballistic conductance is per area of the named plane. x lies along a, y in the plane of a and b, and z at right angles to both.", "tests": "Our tests, as shares of a Hall tensor's largest component (or of 0.5e-10 m³/C, if that is more), for assumed scattering: in the main method, finer meshes and sheets moved about 4,000 metals' tensors at 0 K by a median 0.3%, about one in 100 by over 10%, and the worst by 56%. Our own sum over the triangles stands in for the orbits where the usual sheets failed, where ρλ differs over tenfold between directions, or where the tensors at 0 and 295 K lie very far apart. In PBEsol, VASP with BoltzTraP2 repeated 131 cells of up to 8 atoms within a median 2.5% for equal paths and 5% for equal times, though a tenth were over about 20% off, and the worst 73%. The finer settings moved the mean transverse magnetoresistance at 100 T nm by a median 0.3% of itself and up to 20%, where it's over 0.001%. HSE06's k-mesh is twice as coarse as the others', and neither it nor the phonons' meshes were tested.", "lab_check": "Our Hall coefficients missed their lab check, which was fixed beforehand for equal paths. In 15 nonmagnetic compounds at room temperature, two of them silicides and none an aluminide, the main method's differed from the measured ones by a median 59%, with one sign wrong, and 5 of 14 elements' signs were wrong too. For equal times the compounds' differed by 57%, with no sign wrong. With the phonons' own scattering they differed by 39%, with no sign wrong, in the 14 that gave a value. Most of the measurements are of films or were read off figures, and three doubtful ones were left out. Other studies of three of our worst misses, which we looked for only afterwards, differ from those used by up to tenfold and lie nearer to ours, so these figures may overstate our errors up to twofold.", "doubts": ["Some of these results are doubtful; see the notes after them."], "with_the_phonons'_scattering": {"method": "The linearised Boltzmann equation was solved at 295 K, at each functional's own 0 K lattice and without spin–orbit coupling, with harmonic phonons and their couplings from density-functional perturbation theory. It leaves out thermal expansion, anharmonicity, defects and all other scattering. The mean free path is ρλ over the resistivity, averaged over three axes.", "by_method": {"r²SCAN": {"Hall_coefficient_1e-10_m3_C": {"field along a": -1.41, "field along c": -0.845, "mean": -1.22}, "resistivity_uohm_cm": {"along a": 9.22, "along c": 15.3, "mean": 10.6}, "mean_free_path_nm": 10.3, "Hall_mobility_cm2_V_s": 11.0, "cell_lengths_A": [4.118, 4.118, 12.793]}}, "the_resistivity's_lab_check": "This method missed its lab check. At room temperature the main method differed from the measured phonon-limited resistivities of 10 compounds by a factor of 1.6 on average (7 too low). Studies of one compound can differ by 70%. It differed from 16 less certain values, most of which include defects' resistance, by a factor of 1.9 on average (15 too low)."}, "Hall_coefficient_at_295_K_for_assumed_scattering_1e-10_m3_C": {"r²SCAN": {"equal_mean_free_paths": {"field along a": -0.55, "field along c": -0.335, "mean": -0.479}, "equal_relaxation_times": {"field along a": -0.96, "field along c": -0.517, "mean": -0.813}}, "PBEsol": {"equal_mean_free_paths": {"field along a": -0.343, "field along c": -0.332, "mean": -0.339}, "equal_relaxation_times": {"field along a": -0.843, "field along c": -0.521, "mean": -0.735}}, "LAK": {"equal_mean_free_paths": {"field along a": -0.786, "field along c": -0.332, "mean": -0.635}, "equal_relaxation_times": {"field along a": -1.08, "field along c": -0.482, "mean": -0.878}}, "HSE06": {"equal_mean_free_paths": {"field along a": -0.57, "field along c": -0.4, "mean": -0.514}, "equal_relaxation_times": {"field along a": -1.02, "field along c": -0.539, "mean": -0.861}}, "r²SCAN with spin–orbit coupling": {"equal_mean_free_paths": {"field along a": -0.564, "field along c": -0.526, "mean": -0.551}, "equal_relaxation_times": {"field along a": -0.965, "field along c": -0.51, "mean": -0.813}}}, "its_mean_for_equal_paths": {"sign": "All 5 methods with a value have it negative, though they share that assumption.", "range_across_methods_1e-10_m3_C": 0.296, "as_percent_of_their_mean_size": 59.0}, "from_that_mean": {"r²SCAN": {"sign": "as of electrons", "Hall_density_1e22_per_cm3": 13.0, "Hall_density_per_atom": 2.36, "Hall_mobility_for_each_nm_of_path_cm2_V_s": 0.439}, "PBEsol": {"sign": "as of electrons", "Hall_density_1e22_per_cm3": 18.4, "Hall_density_per_atom": 3.33, "Hall_mobility_for_each_nm_of_path_cm2_V_s": 0.314}, "LAK": {"sign": "as of electrons", "Hall_density_1e22_per_cm3": 9.83, "Hall_density_per_atom": 1.78, "Hall_mobility_for_each_nm_of_path_cm2_V_s": 0.574}, "HSE06": {"sign": "as of electrons", "Hall_density_1e22_per_cm3": 12.2, "Hall_density_per_atom": 2.2, "Hall_mobility_for_each_nm_of_path_cm2_V_s": 0.48}, "r²SCAN with spin–orbit coupling": {"sign": "as of electrons", "Hall_density_1e22_per_cm3": 11.3, "Hall_density_per_atom": 2.05, "Hall_mobility_for_each_nm_of_path_cm2_V_s": 0.495}}, "by_band_in_r²SCAN_for_equal_paths": {"about": "The bands near the Fermi level, upwards in energy, but for those with next to no part. Two that a screw axis sticks together on a face of the zone count as one.", "bands": [{"percent_of_the_conductivity": 3.6, "part_of_the_mean_Hall_coefficient_1e-10_m3_C": 0.687}, {"percent_of_the_conductivity": 51.8, "part_of_the_mean_Hall_coefficient_1e-10_m3_C": 0.536}, {"percent_of_the_conductivity": 26.3, "part_of_the_mean_Hall_coefficient_1e-10_m3_C": -0.748}, {"percent_of_the_conductivity": 16.1, "part_of_the_mean_Hall_coefficient_1e-10_m3_C": -0.385}, {"percent_of_the_conductivity": 2.3, "part_of_the_mean_Hall_coefficient_1e-10_m3_C": -0.569}]}, "magnetoresistance": {"about": "The rise of the resistivity in a field, in % and to no finer than 0.001, for equal paths. It depends only on the field times the path. A mean is over fields and currents along x, y and z. These values have no lab check.", "transverse_mean": {"r²SCAN": {"100 T nm": 1.9, "1000 T nm": 40.0}, "PBEsol": {"100 T nm": 1.9, "1000 T nm": 41.0}, "LAK": {"100 T nm": 1.8, "1000 T nm": 39.0}, "HSE06": {"100 T nm": 2.0, "1000 T nm": 40.0}, "r²SCAN with spin–orbit coupling": {"100 T nm": 1.6, "1000 T nm": 38.0}}, "longitudinal_mean": {"r²SCAN": {"100 T nm": 0.65, "1000 T nm": 12.0}, "PBEsol": {"100 T nm": 0.65, "1000 T nm": 12.0}, "LAK": {"100 T nm": 0.66, "1000 T nm": 12.0}, "HSE06": {"100 T nm": 0.68, "1000 T nm": 12.0}, "r²SCAN with spin–orbit coupling": {"100 T nm": 0.52, "1000 T nm": 11.0}}, "in_r²SCAN_at_100_T_nm": {"field along x": {"current along x": 0.68, "current along y": 1.1, "current along z": 3.4}, "field along y": {"current along x": 1.1, "current along y": 0.68, "current along z": 3.4}, "field along z": {"current along x": 1.2, "current along y": 1.2, "current along z": 0.6}}}, "Fermi_surface": {"r²SCAN": {"rho_lambda_1e-16_ohm_m2": {"along a": 9.41, "along c": 15.9, "mean": 10.9}, "mean_speed_1e5_m_s": 11.9, "ballistic_conductance_1e15_S_m2": {"(001)": 0.525, "(100)": 0.756, "(110)": 0.726, "(101)": 0.756, "(111)": 0.728}}, "PBEsol": {"rho_lambda_1e-16_ohm_m2": {"along a": 9.41, "along c": 15.5, "mean": 10.8}, "mean_speed_1e5_m_s": 11.2, "ballistic_conductance_1e15_S_m2": {"(001)": 0.537, "(100)": 0.757, "(110)": 0.73, "(101)": 0.757, "(111)": 0.733}}, "LAK": {"rho_lambda_1e-16_ohm_m2": {"along a": 9.46, "along c": 16.8, "mean": 11.1}, "mean_speed_1e5_m_s": 12.0, "ballistic_conductance_1e15_S_m2": {"(001)": 0.502, "(100)": 0.75, "(110)": 0.718, "(101)": 0.749, "(111)": 0.719}}, "HSE06": {"rho_lambda_1e-16_ohm_m2": {"along a": 9.2, "along c": 15.9, "mean": 10.7}, "mean_speed_1e5_m_s": 13.6, "ballistic_conductance_1e15_S_m2": {"(001)": 0.527, "(100)": 0.771, "(110)": 0.745, "(101)": 0.771, "(111)": 0.747}}, "r²SCAN with spin–orbit coupling": {"rho_lambda_1e-16_ohm_m2": {"along a": 9.55, "along c": 16.6, "mean": 11.1}, "mean_speed_1e5_m_s": 11.5, "ballistic_conductance_1e15_S_m2": {"(001)": 0.504, "(100)": 0.741, "(110)": 0.719, "(101)": 0.74, "(111)": 0.719}}}, "at_0_K": {"Hall_coefficient_1e-10_m3_C": {"r²SCAN": {"equal_mean_free_paths": {"field along a": -0.576, "field along c": -0.323, "mean": -0.491}, "equal_relaxation_times": {"field along a": -0.988, "field along c": -0.521, "mean": -0.832}}}, "largest_change_of_a_component_with_finer_meshes_and_sheets_in_r²SCAN": {"equal_mean_free_paths": {"1e-10_m3_C": 0.001, "percent_of_the_largest_component": 0.2}, "equal_relaxation_times": {"1e-10_m3_C": 0.001, "percent_of_the_largest_component": 0.1}}}, "copper_calculated_likewise": {"Hall_coefficient_at_295_K_1e-10_m3_C": {"with_the_phonons'_scattering": {"r²SCAN": -0.399, "PBEsol": -0.389, "RPBE": -0.477}, "equal_mean_free_paths": {"r²SCAN": -0.357, "PBEsol": -0.358, "LAK": -0.35, "HSE06": -0.375}, "equal_relaxation_times": {"r²SCAN": -0.452, "PBEsol": -0.453, "LAK": -0.444, "HSE06": -0.472}}, "transverse_magnetoresistance_at_100_T_nm_percent": {"r²SCAN": 0.027, "PBEsol": 0.027, "LAK": 0.027, "HSE06": 0.028}}, "structure_in_r²SCAN": {"conventional_cell": {"lengths_A": [4.1184, 4.1184, 12.7925], "angles_deg": [90.0, 90.0, 90.0]}, "primitive_vectors_A": [[-2.0592, 2.0592, 6.3963], [2.0592, -2.0592, 6.3963], [2.0592, 2.0592, -6.3963]], "fractional_sites": [["Cu", 0.5, 0.0, 0.5], ["Cu", 0.0, 0.5, 0.5], ["Au", 0.131, 0.131, 0.0], ["Au", 0.869, 0.869, 0.0], ["Sn", 0.3457, 0.3457, 0.0], ["Sn", 0.6543, 0.6543, 0.0]]}, "notes_on_the_results": {"doubts": ["In HSE06 the program warned of a possible lower state, with a gap or unpaired spins, though true metals can get that warning too. None was searched for.", "In r²SCAN its bands' parts of the mean Hall coefficient for equal paths nearly cancel, so unequal scattering could change even its sign."]}, "run_times": ["r²SCAN relaxation of the crystal, with a search for lower electronic states, in our DFT code (6 atoms): 464 s on 32 vCPUs (AMD EPYC 9755).", "r²SCAN Fermi sheets at 295 K, with their orbits in a magnetic field, in our DFT code, in which at least one calculation stopped for want of memory: 212 s on 16 vCPUs (Intel Xeon).", "r²SCAN Fermi sheets at 295 K, with their orbits in a magnetic field, in our DFT code (6 atoms): 115 s on 16 vCPUs (Intel Xeon).", "r²SCAN Fermi sheets at 0 K, with their orbits in a magnetic field, in our DFT code, 2 runs (6 atoms): 29 to 213 s each on 16 vCPUs (AMD EPYC 9R45, Intel Xeon).", "PBEsol Fermi sheets at 295 K, with their orbits in a magnetic field, in our DFT code, in which at least one calculation stopped for want of memory: 117 s on 16 vCPUs (Intel Xeon).", "PBEsol Fermi sheets at 295 K, with their orbits in a magnetic field, in our DFT code (6 atoms): 33 s on 16 vCPUs (AMD EPYC).", "LAK Fermi sheets at 295 K, with their orbits in a magnetic field, in our DFT code, in which at least one calculation stopped for want of memory: 68 s on 16 vCPUs (AMD EPYC).", "LAK Fermi sheets at 295 K, with their orbits in a magnetic field, in our DFT code (6 atoms): 87 s on 16 vCPUs (Intel Xeon).", "HSE06 Fermi sheets at 295 K, with their orbits in a magnetic field, in our DFT code, in which at least one calculation stopped for want of memory: 147 s on 16 vCPUs (AMD EPYC).", "HSE06 Fermi sheets at 295 K, with their orbits in a magnetic field, in our DFT code (6 atoms): 61 s on 16 vCPUs (AMD EPYC).", "r²SCAN with spin–orbit coupling Fermi sheets at 295 K, with their orbits in a magnetic field, in our DFT code, in which at least one calculation stopped for want of memory: 205 s on 16 vCPUs (Intel Xeon).", "r²SCAN with spin–orbit coupling Fermi sheets at 295 K, with their orbits in a magnetic field, in our DFT code (6 atoms): 66 s on 16 vCPUs (AMD EPYC).", "r²SCAN phonons and their Hall coefficient, in our DFT code (6 atoms): 4,340 s on 32 vCPUs (AMD EPYC).", "r²SCAN Fermi sheets at 295 K, for the sum over their triangles, in our DFT code (6 atoms): 96 s on 16 vCPUs (Intel Xeon).", "PBEsol Fermi sheets at 295 K, for the sum over their triangles, in our DFT code (6 atoms): 29 s on 16 vCPUs (AMD EPYC).", "LAK Fermi sheets at 295 K, for the sum over their triangles, in our DFT code (6 atoms): 39 s on 16 vCPUs (AMD EPYC).", "HSE06 Fermi sheets at 295 K, for the sum over their triangles, in our DFT code (6 atoms): 83 s on 16 vCPUs (AMD EPYC).", "r²SCAN with spin–orbit coupling Fermi sheets at 295 K, for the sum over their triangles, in our DFT code (6 atoms): 262 s on 16 vCPUs (Intel Xeon)."]}